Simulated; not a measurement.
{"formula": "Y2Rh4GaGe3", "space_group": "P-4m2", "property": "relaxed structure and formation energy", "method": {"name": "r²SCAN", "program": "dft", "known_error": "On alloys and other crystals with few anions or none in our tests, it missed measured formation enthalpies by 0.05 eV per atom and volumes by 1.5% on average. Its competing phases and elements may have used any of our builds. Put on one zero, their energies agreed within 0.13 meV per atom in nine of ten, but about one magnetic run in fifty ended in another state."}, "notes": ["A learned potential took the relaxation's first steps, and DFT finished it. No distortion of lower symmetry was looked for, except any that an order of spins or orbitals brings, so the crystal may be unstable against one.", "The hull is built from a list of measured and predicted phases of these elements, in the same method. Most of those were relaxed by a learned potential and then loosely by DFT, which in a few left the potential's cell as it was.", "In our tests the cohesive energies of 22 transition metals missed by 0.4 eV per atom on average, and a compound carries its elements' errors in proportion.", "The states at the Fermi level are averaged over about 0.1 eV.", "A label such as Rh1 counts that element's sites, in the structure's order.", "The formation energy is relative to hcp Y (ferromagnetic in r²SCAN, unlike the real metal; the moments lower that metal by about 40 meV per Y atom), fcc Rh, α-Ga and diamond Ge.", "Our list of phases has no other structure of this formula, so none was compared."], "values": {"formation_energy_eV_per_atom": -0.925, "energy_above_hull_meV_per_atom": 24, "cohesive_energy_eV_per_atom": 5.37, "band_gap_eV": 0.0, "states_at_fermi_level_per_eV_per_atom": 0.65, "unenhanced_sommerfeld_coefficient_mJ_per_K2_per_mol_of_atoms": 1.53, "density_g_per_cm3": 8.32, "volume_Å3_per_atom": 17.51, "magnetic_order": "none", "dimensions_of_bonding": 3, "is_polar": false, "nearest_neighbours_Å": {"Rh–Ge": 2.39, "Rh–Ga": 2.48, "Y–Rh": 3.16}, "neighbours": {"Y": "8 Rh (4 at 3.16 and 4 at 3.30 Å), 6 Ge (4 at 3.20 and 2 at 3.25 Å) and 2 Ga at 3.25 Å [1 more Ge at 3.87 Å]", "Rh1 and Rh2": "4 Ge at 2.46 Å, 4 Rh at 2.94 Å and 4 Y at 3.30 Å", "Rh3": "3 Ge (1 at 2.39 and 2 at 2.48 Å), 2 Ga at 2.48 Å and 4 Y at 3.16 Å", "Ga": "4 Rh at 2.48 Å, 4 Ge at 2.94 Å and 4 Y at 3.25 Å [distorted cuboctahedron]", "Ge1": "4 Rh at 2.48 Å, 4 Ga at 2.94 Å and 4 Y at 3.25 Å [distorted cuboctahedron]", "Ge2": "5 Rh (1 at 2.39 and 4 at 2.46 Å) and 4 Y at 3.20 Å"}, "shortest_distances_of_other_pairs_Å": {"Ge–Ge": 3.95}, "lowest_mixture_of_other_formulas": [{"formula": "YRh2Ge2", "space_group": "I4/mmm", "share_of_atoms": 0.5, "formation_energy_eV_per_atom": -0.955, "structure_is_from": "the Materials Project"}, {"formula": "YRh2GaGe", "space_group": "I4mm", "share_of_atoms": 0.5, "formation_energy_eV_per_atom": -0.942, "structure_is_by_analogy": true}], "energy_above_that_mixture_meV_per_atom": 24}, "structure": {"cell": {"a": 4.164, "c": 10.101}, "sites": [["Y", "2g", 0, 0.5, 0.2532], ["Rh", "1a", 0, 0, 0], ["Rh", "1b", 0.5, 0.5, 0], ["Rh", "2g", 0, 0.5, 0.6328], ["Ga", "1c", 0.5, 0.5, 0.5], ["Ge", "1d", 0, 0, 0.5], ["Ge", "2g", 0, 0.5, 0.8697]], "relaxed_in": "r²SCAN", "before_relaxation": {"source": "a calculated one from the Alexandria database", "space_group": "P-4m2", "cell": {"a": 4.206, "c": 10.131}, "sites": [["Y", "2g", 0, 0.5, 0.2519], ["Rh", "1a", 0, 0, 0], ["Rh", "1b", 0.5, 0.5, 0], ["Rh", "2g", 0, 0.5, 0.6319], ["Ga", "1c", 0.5, 0.5, 0.5], ["Ge", "1d", 0, 0, 0.5], ["Ge", "2g", 0, 0.5, 0.8692]]}}, "notes_on_the_results": {"notes": ["No lower state came from starting with parallel or opposed spins."]}, "run_times": {"relaxation_and_ground_state": ["The learned potential PET-MAD, first guess at the structure, which DFT may not use (10 atoms): 15 s on 4 vCPUs (AMD EPYC).", "r²SCAN single point, 12 runs: from 12 s (10 atoms, 196 k-points, light settings) to 51 s (20 atoms, 98 k-points, spin-polarised, light settings) on 4 vCPUs (AMD EPYC), summing to 4.9 min.", "r²SCAN single point (20 atoms, 108 k-points, spin-polarised, light settings): 31 s on 16 vCPUs (AMD EPYC).", "r²SCAN relaxation (10 atoms, 256 k-points, 6 steps): 16 s on 16 vCPUs (Intel Xeon).", "r²SCAN single point with band energies (10 atoms, 256 k-points, bands at 126 k-points): 14 s on 16 vCPUs (AMD EPYC).", "Together these used 37 vCPU-minutes."]}}